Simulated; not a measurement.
{"formula": "CuInZrTe2Se", "space_group": "Cmcm", "property": "dielectric response", "method": {"name": "r²SCAN perturbation theory for the field, and r²SCAN+rVV10 finite displacements for the vibrations, at 0 K", "program": "dft", "known_error": "In our tests against measurements, in r²SCAN, electronic permittivities were typically 5% off (81 crystals)."}, "notes": ["HSE06, or a U, can also open a gap in a crystal that is really a metal, and an insulator's response then doesn't apply to it.", "The remaining notes are on the crystal's structure and ground state.", "The ground state's two gaps alone don't show whether spin–orbit coupling has inverted the bands.", "r²SCAN+rVV10 puts Cu's and Ag's filled d levels too high, so such a compound's gap is typically 0.6 to 1.1 eV too narrow, and can close."], "structure": {"cell": {"a": 3.981, "b": 14.814, "c": 10.257}, "sites": [["Cu", "4c", 0, 0.4701, 0.25], ["In", "4c", 0, 0.7334, 0.25], ["Zr", "4a", 0, 0, 0], ["Te", "8f", 0, 0.361, 0.0542], ["Se", "4c", 0, 0.0653, 0.25]], "relaxed_in": "r²SCAN+rVV10", "starting_structure": "a calculated one from the Open Quantum Materials Database"}, "values": {"static_permittivity": null, "electronic_permittivity": null, "ionic_permittivity": null, "refractive_index": null, "principal_refractive_indices": null, "birefringence": null, "reflectance_below_the_gap": null, "electronic_polarisability_Å3_per_formula_unit": null, "static_permittivity_tensor": null, "electronic_permittivity_tensor": null, "born_charges_e": null, "infrared_active_frequencies_cm-1": null, "permittivity_that_each_adds": null, "other_optical_frequencies_cm-1": null, "highest_polar_longitudinal_frequency_cm-1": null}, "ground_state": {"method": "r²SCAN+rVV10", "program": "dft", "energy_above_hull_meV_per_atom": 61, "magnetic_order": "none"}, "notes_on_the_results": {"notes": ["No permittivity is given. In r²SCAN+rVV10 the crystal has no gap, so it screens a steady field completely.", "The crystal has no gap in r²SCAN+rVV10, and a separate run found one of 0.13 eV in HSE06. Band gap in HSE06, with spin–orbit coupling: 0.07 eV, against 0.13 eV without it."]}}